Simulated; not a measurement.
{"formula": "Sr2Pt3Si5", "space_group": "Ibam", "property": "relaxed structure and formation energy", "method": {"name": "r²SCAN", "program": "dft", "known_error": "On alloys and other crystals with few anions or none in our tests, it missed measured formation enthalpies by 0.05 eV per atom and volumes by 1.5% on average. Its competing phases and elements may have used any of our builds. Put on one zero, their energies agreed within 0.13 meV per atom in nine of ten, but about one magnetic run in fifty ended in another state."}, "notes": ["A learned potential took the relaxation's first steps, and DFT finished it. No distortion of lower symmetry was looked for, except any that an order of spins or orbitals brings, so the crystal may be unstable against one.", "The values with spin–orbit coupling rest on a further run, with no atom moved. All the others leave it out.", "The hull is built from a list of measured and predicted phases of these elements, in the same method. Most of those were relaxed by a learned potential and then loosely by DFT, which in a few left the potential's cell as it was.", "In our tests the cohesive energies of 22 transition metals missed by 0.4 eV per atom on average, and a compound carries its elements' errors in proportion.", "The states at the Fermi level are averaged over about 0.1 eV.", "A label such as Pt1 counts that element's sites, in the structure's order.", "The formation energy is relative to fcc Sr (ferromagnetic in r²SCAN, unlike the real metal; the moments lower that metal by about 8 meV per Sr atom), fcc Pt and diamond Si.", "Our list of phases has no other structure of this formula, so none was compared."], "values": {"formation_energy_eV_per_atom": -0.847, "energy_above_hull_meV_per_atom": 0, "cohesive_energy_eV_per_atom": 5.24, "band_gap_eV": 0.0, "states_at_fermi_level_per_eV_per_atom": 0.28, "unenhanced_sommerfeld_coefficient_mJ_per_K2_per_mol_of_atoms": 0.66, "density_g_per_cm3": 8.25, "volume_Å3_per_atom": 18.13, "magnetic_order": "none", "formation_energy_with_spin_orbit_eV_per_atom": -0.839, "band_gap_with_spin_orbit_eV": 0.0, "states_at_fermi_level_with_spin_orbit_per_eV_per_atom": 0.29, "dimensions_of_bonding": 3, "is_polar": false, "nearest_neighbours_Å": {"Pt–Si": 2.46, "Sr–Si": 3.11}, "neighbours": {"Sr": "10 Si at 3.11 to 3.31 Å and 6 Pt at 3.20 to 3.43 Å", "Pt1": "6 Si (4 at 2.50 and 2 at 2.77 Å), 2 Pt at 3.02 Å and 4 Sr at 3.43 Å", "Pt2": "5 Si (3 at 2.46 and 2 at 2.48 Å) and 4 Sr (1 at 3.20, 2 at 3.27 and 1 at 3.35 Å)", "Si1": "4 Pt at 2.48 Å, 4 Si (2 at 3.02 and 2 at 3.16 Å) and 4 Sr at 3.21 Å", "Si2": "3 Pt (2 at 2.46 and 1 at 2.77 Å), 2 Si at 2.54 Å and 4 Sr (2 at 3.27 and 2 at 3.31 Å) [3 more Si at 3.02 to 3.16 Å]", "Si3": "3 Pt (1 at 2.46 and 2 at 2.50 Å), 2 Si at 2.54 Å and 4 Sr (1 at 3.11, 1 at 3.20 and 2 at 3.26 Å)"}, "lowest_mixture_of_other_formulas": [{"formula": "SrPt2Si2", "space_group": "C2/c", "share_of_atoms": 0.5, "formation_energy_eV_per_atom": -1.004, "structure_is_from": "our own calculations"}, {"formula": "SrPtSi3", "space_group": "I4mm", "share_of_atoms": 0.5, "formation_energy_eV_per_atom": -0.69, "structure_is_by_analogy": true}], "energy_above_that_mixture_meV_per_atom": -1}, "structure": {"cell": {"a": 10.113, "b": 11.859, "c": 6.046}, "sites": [["Sr", "8j", 0.236, 0.3716, 0], ["Pt", "4a", 0, 0, 0.25], ["Pt", "8j", 0.1131, 0.6343, 0], ["Si", "4b", 0.5, 0, 0.25], ["Si", "8g", 0, 0.2334, 0.25], ["Si", "8j", 0.1444, 0.1134, 0]], "relaxed_in": "r²SCAN", "before_relaxation": {"source": "a calculated one from the Alexandria database", "space_group": "Ibam", "cell": {"a": 10.144, "b": 11.93, "c": 6.086}, "sites": [["Sr", "8j", 0.2363, 0.3714, 0], ["Pt", "4a", 0, 0, 0.25], ["Pt", "8j", 0.1131, 0.634, 0], ["Si", "4b", 0.5, 0, 0.25], ["Si", "8g", 0, 0.2331, 0.25], ["Si", "8j", 0.1451, 0.1138, 0]]}}, "notes_on_the_results": {"notes": ["The relaxed crystal is itself among the listed phases, one from Alexandria.", "No lower state came from starting with parallel spins.", "Its electrons could fill whole bands, but these overlap the next by at least 0.95 eV."]}, "run_times": {"relaxation_and_ground_state": ["The learned potential PET-MAD, first guess at the structure, which DFT may not use (20 atoms): 9 s on 4 vCPUs (AMD EPYC).", "r²SCAN single point, 2 runs (20 atoms): 15 s (96 k-points, light settings) and 21 s (32 k-points, spin-polarised) on 4 vCPUs (AMD EPYC).", "r²SCAN single point, 3 runs (20 atoms): from 12 s (96 k-points, spin-polarised, light settings) to 13 s (288 k-points) on 16 vCPUs (AMD EPYC), summing to 37 s.", "r²SCAN relaxation (20 atoms, 96 k-points, 5 steps): 14 s on 16 vCPUs (AMD EPYC).", "r²SCAN single point with band energies (20 atoms, 144 k-points, bands at 122 k-points): 25 s on 16 vCPUs (AMD EPYC).", "r²SCAN single point with density of states (20 atoms, 75 k-points, 600-point k-mesh for the density of states): 11 s on 16 vCPUs (AMD EPYC).", "r²SCAN+SOC single point with density of states (20 atoms, 75 k-points, 600-point k-mesh for the density of states): 71 s on 16 vCPUs (AMD EPYC).", "Together these used 45 vCPU-minutes."]}}